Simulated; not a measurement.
{"formula": "NdMnB4", "space_group": "Pbam", "property": "relaxed structure and formation energy", "method": {"name": "r²SCAN", "program": "our DFT code", "known_error": "On magnetic metals in our tests, it missed measured formation enthalpies by 0.08 eV per atom and volumes by 2% on average. Its competing phases and elements may have used one too. Put on one zero, their energies agreed within 0.13 meV per atom in nine of ten, but about one magnetic run in fifty ended in another state."}, "notes": ["A learned potential took the relaxation's first steps, and DFT finished it. No distortion of lower symmetry was looked for, except any that an order of spins or orbitals brings, so the crystal may be unstable against one.", "The hull is built from a list of measured and predicted phases of these elements, in the same method. Most of those were relaxed by a learned potential and then loosely by DFT, which in a few left the potential's cell as it was.", "The states at the Fermi level are averaged over about 0.1 eV.", "A label such as B1 counts that element's sites, in the structure's order.", "Nd is calculated as trivalent, with its 4f electrons held in the core, so their moment and levels are left out. Its PAW file is pslibrary's, regenerated with an added f projector that was set by agreement with VASP.", "Holding 4f in the core leaves false steps in formation energy from one lanthanide to the next. The energy above the hull mostly cancels these steps. A frozen 4f shell overstates the lanthanides' contraction. In our r²SCAN tests against measured cells, insulators' volumes were typically 2% too large with Pr or Nd and 1 to 2% too small with Dy to Tm, against 0.5% too large with Y, La or Lu.", "r²SCAN can give a metal moments that are too large, or that the real one lacks, and can choose the wrong order."], "caution": "Some of these results are doubtful; see the notes after them.", "structure": {"cell": {"a": 6.058, "b": 11.755, "c": 3.536}, "sites": [["Nd", "4g", 0.1253, 0.1513, 0], ["Mn", "4g", 0.1314, 0.4147, 0], ["B", "4h", 0.0222, 0.688, 0.5], ["B", "4h", 0.111, 0.5455, 0.5], ["B", "4h", 0.1411, 0.9669, 0.5], ["B", "4h", 0.2198, 0.8168, 0.5]], "relaxed_in": "r²SCAN", "before_relaxation": {"source": "a calculated one from the Materials Project", "space_group": "Pbam", "cell": {"a": 6.02, "b": 11.647, "c": 3.51}, "sites": [["Nd", "4g", 0.1253, 0.151, 0], ["Mn", "4g", 0.1265, 0.4176, 0], ["B", "4h", 0.0227, 0.6878, 0.5], ["B", "4h", 0.1103, 0.5451, 0.5], ["B", "4h", 0.1417, 0.9674, 0.5], ["B", "4h", 0.2229, 0.8186, 0.5]]}}, "values": {"formation_energy_eV_per_atom": -0.52, "energy_above_hull_meV_per_atom": 36, "band_gap_eV": 0.0, "states_at_fermi_level_per_eV_per_atom": 0.26, "unenhanced_sommerfeld_coefficient_mJ_per_K2_per_mol_of_atoms": 0.6, "density_g_per_cm3": 6.4, "volume_Å3_per_atom": 10.49, "magnetic_order_without_4f_moments": "antiferromagnetic", "kind_of_order_is_decided_in_this_method": true, "net_moment_without_4f_moments_μB_per_formula_unit": 0.0, "dimensions_of_bonding": 3, "is_polar": false, "nearest_neighbours_Å": {"B–B": 1.72, "Mn–B": 2.29, "Nd–B": 2.69}, "neighbours": {"Nd": "14 B at 2.69 to 2.81 Å, 4 Mn at 3.09 to 3.16 Å and 5 Nd (2 at 3.54, 2 at 3.81 and 1 at 3.87 Å)", "Mn": "10 B at 2.29 to 2.35 Å, 1 Mn at 2.56 Å and 4 Nd at 3.09 to 3.16 Å", "B1": "3 B (1 at 1.76, 1 at 1.83 and 1 at 1.93 Å), 2 Mn at 2.33 Å and 4 Nd (2 at 2.74 and 2 at 2.81 Å)", "B2": "3 B (1 at 1.72 and 2 at 1.76 Å), 4 Mn at 2.35 Å and 2 Nd at 2.69 Å", "B3": "3 B (1 at 1.76, 1 at 1.83 and 1 at 1.88 Å), 2 Mn at 2.32 Å and 4 Nd (2 at 2.77 and 2 at 2.80 Å)", "B4": "3 B (2 at 1.83 and 1 at 1.93 Å), 2 Mn at 2.29 Å and 4 Nd (2 at 2.76 and 2 at 2.79 Å)"}, "lowest_mixture_of_other_formulas": [{"formula": "Nd2B5", "space_group": "C2/c", "share_of_atoms": 0.389, "formation_energy_eV_per_atom": -0.579, "structure_is_from": "the Materials Project"}, {"formula": "MnB", "space_group": "Pnma", "share_of_atoms": 0.333, "formation_energy_eV_per_atom": -0.468, "structure_is_from": "the Materials Project"}, {"formula": "NdB4", "space_group": "P4/mbm", "share_of_atoms": 0.278, "formation_energy_eV_per_atom": -0.63, "structure_is_from": "the Materials Project"}], "energy_above_that_mixture_meV_per_atom": 36}, "notes_on_the_results": {"notes": ["The formation energy is relative to double hcp Nd, antiferromagnetic δ-Mn (lower in r²SCAN than its usual form) and α-rhombohedral B.", "Learned potentials relaxed some other structures of this formula and put them higher, and DFT didn't calculate them, so one may still be lower. The nearest is in space group I4/mmm, and is estimated to lie about 20 meV per atom higher.", "The relaxed crystal is itself among the listed phases, one from the Materials Project, and the Materials Project or the COD lists a sample in its space group."]}, "run_times": {"relaxation_and_ground_state": ["The learned potential PET-OMat, first guess at the structure, which DFT may not use (24 atoms): 11 s on 4 vCPUs (AMD EPYC).", "Our DFT code, r²SCAN single point (24 atoms, 48 k-points, spin-polarised): 20 s on 4 vCPUs (AMD EPYC).", "Our DFT code, r²SCAN single point, 24 runs: from 7 s (24 atoms, 180 k-points, light settings) to 64 s (48 atoms, 192 k-points, spin-polarised) on 16 vCPUs (AMD EPYC), summing to 10 min.", "Our DFT code, r²SCAN relaxation, 3 runs (spin-polarised): from 29 s (24 atoms, 160 k-points, 7 steps) to 79 s (48 atoms, 99 k-points, 6 steps) on 16 vCPUs (AMD EPYC), summing to 2.4 min.", "Our DFT code, r²SCAN single point with band energies (48 atoms, 192 k-points, bands at 156 k-points, spin-polarised): 2.8 min on 16 vCPUs (AMD EPYC).", "Together these used 4.2 vCPU-hours."]}}